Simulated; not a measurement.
{"formula": "LaInGeS4", "space_group": "P2_1", "property": "piezoelectric response", "method": {"name": "r²SCAN+rVV10, from the Berry phases and stresses of strained cells, the Born charges and the vibrations at Γ, at 0 K, with the response to a field in r²SCAN", "program": "dft", "known_error": "In our tests of r²SCAN on three crystals like wurtzite, d₃₃ was 2 to 20% from the measured one, and a soft crystal's coefficients, or those whose electrons' and atoms' parts largely cancel, can be much further off."}, "notes": ["The coefficients are the independent ones of one domain, in Voigt's notation, with x along a and y in the plane of a and b. e is for a held strain, and d for a free crystal. Both change sign in the inverted crystal.", "The remaining notes are on the crystal's structure and ground state.", "The gap in r²SCAN+rVV10 is typically 20 to 30% too narrow, by our tests."], "caution": "The crystal's structure or ground state is in some doubt; see the notes after the results.", "values": {"largest_longitudinal_e_C_per_m2": 0.17, "largest_longitudinal_d_pC_per_N": 6.8, "largest_shear_d_pC_per_N": 16.7, "size_of_hydrostatic_d_pC_per_N": 3.3, "largest_longitudinal_g_mV_m_per_N": 41.5, "largest_thickness_coupling_k2_percent": 0.3, "largest_shear_thickness_coupling_k2_percent": 2.4, "largest_clamped_film_e31f_C_per_m2": 0.3, "largest_harvesting_figure_GPa": 0.55, "e_C_per_m2": {"e14": -0.03, "e16": 0.21, "e21": -0.04, "e22": -0.1, "e23": 0.26, "e25": -0.03, "e34": -0.01, "e36": -0.1}, "d_pC_per_N": {"d14": -2.9, "d16": 15.1, "d21": -4.4, "d22": -1.9, "d23": 9.7, "d25": -6.7, "d34": -0.3, "d36": -7.5}, "elastic_constants_GPa": {"C11": 53.6, "C12": 11.9, "C13": 14.5, "C22": 48.0, "C23": 4.8, "C33": 36.7, "C44": 10.6, "C55": 16.8, "C66": 13.7, "C15": -11.8, "C25": 0.3, "C35": 3.1, "C46": 0.3}}, "structure": {"cell": {"a": 6.658, "b": 6.712, "c": 8.517, "beta": 107.42}, "sites": [["La", "2a", 0.2355, 0, 0.0554], ["In", "2a", 0.2801, 0.0933, 0.5676], ["Ge", "2a", 0.2111, 0.5316, 0.8064], ["S", "2a", 0.0244, 0.2744, 0.2364], ["S", "2a", 0.0147, 0.2599, 0.7778], ["S", "2a", 0.4046, 0.5675, 0.0688], ["S", "2a", 0.4103, 0.5181, 0.6423]], "relaxed_in": "r²SCAN+rVV10", "starting_structure": "a calculated one from the Open Quantum Materials Database"}, "ground_state": {"method": "r²SCAN+rVV10", "program": "dft", "energy_above_hull_meV_per_atom": 126, "magnetic_order": "none"}, "notes_on_the_results": {"notes": ["The longitudinal e is largest in size along (x, y, z) = (−0.70, 0.53, 0.48), at +0.17 C/m². Of that, −0.06 comes from the electrons with the atoms held, and +0.23 from the atoms' shifts, to which the vibration at 71 cm⁻¹ (55% In, 20% S and 16% Ge, by kinetic energy) gives +0.17.", "A plate's most nearly longitudinal thickness vibration has a coupling k² of up to 0.3%, with the plate's normal along (x, y, z) = (−0.47, 0.59, 0.66). Along it, the static permittivity with the cell held is 18.3, and the stiffness against stretching is 39 GPa. A shear thickness vibration's k² is up to 2.4%, with the normal along (x, y, z) = (−0.97, 0.00, 0.25). Its motion is along (x, y, z) = (0.00, 1.00, 0.00), with an e of 0.22 C/m² in size and a stiffness at zero field of 13.4 GPa. The static permittivity along that normal is 17.1.", "In a film that its substrate holds in the plane, the transverse coefficient e₃₁,f, which is the charge on its faces for a stretch in the plane, is up to 0.30 C/m² in size, with the film's normal along (x, y, z) = (−0.70, 0.54, 0.47). With that normal, e₃₁,f is −0.30 C/m² for a stretch along (x, y, z) = (0.62, 0.78, 0.02), against +0.09 for one across that. Of the −0.30, 0.00 comes from the electrons with the atoms held, and −0.30 from the atoms' shifts, to which the vibration at 71 cm⁻¹ (55% In, 20% S and 16% Ge, by kinetic energy) gives −0.16. The harvesting figure e₃₁,f²/ε is up to 0.55 GPa, with the normal along (x, y, z) = (−0.73, 0.56, 0.40), where e₃₁,f is 0.29 C/m² in size and the film's relative permittivity is 17.7.", "In size, the largest longitudinal d is 6.8 pC/N, along (x, y, z) = (−0.61, 0.55, 0.57). The largest voltage coefficient g of a plate with electrodes on its faces, which is d over the free crystal's permittivity, both along its normal, is 41.5 mV m/N, along (x, y, z) = (−0.63, 0.56, 0.53). The largest shear coefficient of any cut is 16.7 pC/N in size, with the field along (x, y, z) = (−0.96, 0.00, 0.29), and the shear in a plane that contains the field. The hydrostatic coefficient, which is the polarisation that an equal pressure on all sides gives, is 3.3 pC/N in size. For a field along the polar axis, in whichever sense gives the larger result, the least of the three principal strain coefficients is −5.2 pC/N.", "The remaining notes are on the crystal's structure and ground state.", "The crystal's relaxation moved far from the starting structure."]}, "run_times": {"this_property": ["r²SCAN+rVV10 finite-difference Γ-point phonons with their ground state (14 atoms, 48 k-points): 5.3 min on 16 vCPUs (Intel Xeon).", "r²SCAN DFPT permittivity and Born charges with their ground state (14 atoms, 48 k-points, further k-points of its own for the field's response): 34 s on 16 vCPUs (AMD EPYC).", "r²SCAN+rVV10 single point with Berry-phase polarisation, 9 runs (14 atoms, 100 k-points): 7 to 44 s each on 16 vCPUs, summing to 2.5 min.", "Together these used 2.2 vCPU-hours."]}}